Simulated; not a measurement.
{"step": "SiF2I* → SiFI* + F*", "face": "CoSi₂(110)", "about": "Part of a network of reactions for the thermal atomic layer deposition of CoSi2 on itself. The slab was cut from the crystal at rev-vdW-DF2's lattice (a = 5.349 Å), and is 7.6 Å thick, with its lowest 60% of atoms held and Co and Si outermost. In rev-vdW-DF2 its surface energy is 16% above that of the lowest face that was tried, (111), at chemical potentials midway between those of the film's equilibria with its two neighbouring solids. In rev-vdW-DF2's tests of this slab with Cl, CO and an adatom, a finer k-mesh than the energies' moved an energy of adsorption by up to 0.03 eV (1.8%), a wider cell (where the site was the same) by 0.02 eV (1.3%), and more held layers by 0.03 eV (1.8%), where the percentages are of those energies' mean size.", "method": "Plane-wave PAW DFT in our DFT code. rev-vdW-DF2 made the structures and vibrations, from starts that learned potentials proposed, and r²SCAN+rVV10, optB88-vdW and RPBE are single points on those structures. optB88-vdW is close kin to rev-vdW-DF2, so their agreement shows little, and RPBE has no dispersion, so it binds large fragments too weakly. A star marks what is adsorbed. Each fragment is alone in its cell on a clean face, where a film that grows is crowded and rough. Energies are electronic, with no zero-point energy unless they say so. The slab is Co30Si60, with its lowest 54 atoms held, in a cell of 1.21 nm² by 25 Å, with a dipole correction. Its k-mesh is 2×2 shifted for structures and 3×3 shifted for energies, which are extrapolated from a Gaussian smearing of 0.2 eV. Each energy had a search for lower electronic states. rev-vdW-DF2's also tested for a magnet, and the other methods have spin only where it found one. Wavenumbers are with the slab held still, so by the reduced mass the stretch of a bond to one of its atoms is too low, by up to about half where that atom is much the lighter. Reactants and products are each at their lowest found, and apart, from runs that aren't among those timed here. Atoms count as bonded within 1.22 times the sum of their covalent radii plus 0.1 Å, and hollows of different stacking aren't told apart.", "search": "The learned potential PET-MAD began 18 scans and 40 guesses with the bonds half made, and refined the lowest, which it also tried at 24 other places. Another learned potential climbed from 32 copies of the lowest tops. DFT tried 4 of the lowest paths, and a lower one may exist. Moves between sites and conformers are taken to be faster than the step. One calculator jumped between all these structures, which is the likely cause of any warning on its trajectory's energy.", "known_errors": ["Against 15 barriers of small molecules on Ru, Rh, Ir and NiAl, derived from measurements (three are those of functionals that match molecular beams, one of them RPBE), the mean absolute error was 0.41 eV (46% of the mean size) in rev-vdW-DF2, 0.50 (55%) in r²SCAN+rVV10, 0.35 (39%) in optB88-vdW and 0.16 (18%) in RPBE. On average rev-vdW-DF2 put the 7 from the gas 0.56 eV (77%) too low, the 5 splittings on the surface 0.29 eV (31%) too low and the 3 recombinations 0.28 eV (22%) too high. In rev-vdW-DF2, 29 differences between them of over 0.2 eV (0.87 on average) were 58% off, and 86% had the right sign. So rev-vdW-DF2 missed our pass mark (0.2 eV and 25%, with differences under 50% off and 85% right in sign). RPBE met it. Trends between faces are barely tested. No measured case had a halogen, a precursor or a large ligand, or was on Mo or a silicide.", "A random 162 steps were searched again on PET-MAD alone, about three times as hard and from another seed. In rev-vdW-DF2 its top was over 0.1 eV lower (about 14% of a typical barrier) in 24, and that much higher in 11. Only 10 of the lower ones were converged saddles that lead to the products, and those were at most 0.5 eV lower.", "As a test of the program alone, VASP made r²SCAN+rVV10 single points on the same structures for 1099 steps of smaller fragments without spin. Its barriers differed from our DFT code's by a mean 0.004 eV (0.6% of their mean size), and by at most 0.03."], "outcome": "The top is a saddle that was converged on DFT's forces, with a negative curvature along its mode. DFT relaxations from its two sides gave the structures before and after it. Those could stop at 0.05 eV/Å, so either may be a shelf and no true minimum.", "top_above_the_reactants_eV": {"rev-vdW-DF2": 0.86, "r²SCAN+rVV10": 0.89, "optB88-vdW": 0.84, "RPBE": 0.91, "range": "0.07 eV, 8% of their mean size (0.05 eV without RPBE)"}, "reaction_energy_eV": {"rev-vdW-DF2": 0.54, "r²SCAN+rVV10": 0.55, "optB88-vdW": 0.54, "RPBE": 0.57, "range": "0.03 eV, 5% of their mean size (0.01 eV without RPBE)", "signs": "agree"}, "rates": {"about": "By transition-state theory, at kT/h over the highest in free energy of the top and the two sides, with no tunnelling, diffusion or count of equivalent paths. Where two fragments meet, a constant is per site, and is to be multiplied by both coverages. The adsorbate's atoms vibrate harmonically on a rigid slab, with imaginary modes and those under 50 cm⁻¹ raised to that, which understates the entropy of what is loosely bound.", "°C": [200, 300, 400], "forward": {"rev-vdW-DF2_zero_point_change_to_the_top_eV": -0.03, "rev-vdW-DF2_prefactor_over_the_top_at_300_°C_per_s": "4.1e+12", "log10_rate_constant_per_s": {"rev-vdW-DF2": [3.7, 5.2, 6.4], "r²SCAN+rVV10": [3.4, 5.0, 6.2], "optB88-vdW": [3.9, 5.5, 6.5], "RPBE": [3.2, 4.9, 6.1], "range": [0.7, 0.6, 0.4], "range_without_RPBE": [0.5, 0.5, 0.3]}}, "backward": {"rev-vdW-DF2_zero_point_change_to_the_top_eV": 0.0, "rev-vdW-DF2_prefactor_over_the_top_at_300_°C_per_s": "2.5e+12", "log10_rate_constant_per_s": {"rev-vdW-DF2": [9.0, 9.6, 10.0], "r²SCAN+rVV10": [8.8, 9.5, 9.9], "optB88-vdW": [9.2, 9.8, 10.2], "RPBE": [8.8, 9.5, 9.9], "range": [0.4, 0.3, 0.3], "range_without_RPBE": [0.4, 0.3, 0.3]}}}, "in_rev-vdW-DF2": {"apart": {"SiF2I*": "Si to 1 Co; I to 1 Co", "F*": "F to 1 Si", "SiFI*": "Si to 1 Co and 1 Si; I to 1 Co"}, "along_the_path": {"before": {"eV_against_the_top_on_the_structures_mesh": -0.62, "parting_F1–Si2_Å": 1.61, "bonded": "Si to 1 Co; I to 1 Si"}, "top": {"eV_against_the_top_on_the_structures_mesh": 0.0, "parting_F1–Si2_Å": 2.48, "bonded": "F to 1 Si; Si to 1 Co and 1 Si"}, "after": {"eV_against_the_top_on_the_structures_mesh": -0.01, "parting_F1–Si2_Å": 2.88, "bonded": "F to 1 Si; Si to 1 Co"}}, "at_the_top": {"bonds_to_the_slab_Å": {"F1–Si(s)": [1.71], "Si2–Co(s)": [2.12], "Si2–Si(s)": [2.9]}, "own_bonds_Å": {"Si2–F3": 1.6, "Si2–I4": 2.49}, "bader_charge_e": -0.58, "bader_charges_e": {"F1": -0.88, "Si2": 1.56, "F3": -0.85, "I4": -0.41}, "work_function_eV": {"clean": 5.09, "with_it": 5.12}, "d_band_centre_of_the_bonded_atoms_when_clean_eV": -1.17, "largest_move_of_a_slab_atom_Å": 0.23, "wavenumbers_cm-1": "29i 22 37 73 80 135 177 197 221 403 489 848", "structure_Å": "F1 0.00 0.00 1.57; Si2 -1.99 1.38 2.09; F3 -2.28 0.39 3.32; I4 -0.80 3.27 3.18; Si(s) -0.67 -0.15 0.01; Co(s) -2.52 1.24 0.04"}}, "run_times": ["a search for a fragment's poses with the learned potential PET-MAD (94 atoms): 986 s on 16 vCPUs (Intel Xeon).", "a search for a step's saddles with the learned potential PET-MAD (94 atoms): 1,724 s on 16 vCPUs (AMD EPYC).", "rev-vdW-DF2 search for a saddle and its ends in our DFT code, with the learned potential PET-MAD choosing the steps, 2 runs (94 atoms): 506 to 1,078 s each on 16 vCPUs (AMD EPYC).", "rev-vdW-DF2 relaxation of a slab in our DFT code (90 atoms): 25 s on 16 vCPUs (AMD EPYC).", "rev-vdW-DF2 single point on a slab in our DFT code, with a search for lower electronic states, 3 runs (90 to 94 atoms): 59 to 470 s each on 16 vCPUs (AMD EPYC, Intel Xeon).", "r²SCAN+rVV10 single point on a slab in our DFT code, with a search for lower electronic states, 2 runs (90 to 94 atoms): 132 to 157 s each on 16 vCPUs (AMD EPYC).", "optB88-vdW single point on a slab in our DFT code, with a search for lower electronic states, 2 runs (90 to 94 atoms): 47 to 154 s each on 16 vCPUs (AMD EPYC, Intel Xeon).", "RPBE single point on a slab in our DFT code, with a search for lower electronic states, 2 runs (90 to 94 atoms): 38 to 42 s each on 16 vCPUs (AMD EPYC).", "searches for saddles and their ends with a learned potential, and not DFT (94 atoms): 25 s on one shared H100.", "rev-vdW-DF2 force constants of an adsorbate by finite differences in our DFT code (94 atoms): 401 s on 16 vCPUs (AMD EPYC)."]}